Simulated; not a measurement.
{"formula": "Na2AgF4", "space_group": "P2_1/c", "property": "Bader charges", "method": {"name": "r²SCAN, with Bader's analysis of the density", "program": "our DFT code", "known_error": "In our tests on over 100 crystals, our DFT code's and VASP's mean charges of an element differed by 0.01 e in the median, and by about 0.3 e at most, in perchlorates, where our DFT code's match a calculation with all the electrons."}, "notes": ["A Bader charge is not an oxidation state: in a salt it's usually smaller, and in an alloy it also counts how the atoms share the space.", "Our own script averages the atoms' charges, and gives any maximum of the density on a bond between two like atoms of a non-metal or metalloid to those atoms.", "The remaining notes are on the crystal's structure and ground state.", "r²SCAN can choose the wrong magnetic order, or give one to a crystal that really has none."], "caution": "The crystal's structure or ground state is in some doubt; see the notes after the results.", "structure": {"cell": {"a": 3.305, "b": 10.306, "c": 6.121, "beta": 114.6}, "sites": [["Na", "4e", 0.257, 0.1496, 0.5343], ["Ag", "2a", 0, 0, 0], ["F", "4e", 0.0243, 0.6716, 0.6857], ["F", "4e", 0.4277, 0.5607, 0.2053]], "relaxed_in": "r²SCAN", "starting_structure": "a calculated one from the Materials Project"}, "values": {"mean_charges_e": {"Na": 0.9, "Ag": 1.2, "F": -0.75}, "mean_basin_volumes_Å3": {"Na": 8.1, "Ag": 16.2, "F": 15.6}}, "ground_state": {"method": "r²SCAN", "program": "our DFT code", "energy_above_hull_meV_per_atom": 0, "magnetic_order": "antiferromagnetic"}, "notes_on_the_results": {"notes": ["The remaining notes are on the crystal's structure and ground state.", "Without a U, the gap in r²SCAN of a compound with moments on an open d shell can be several times too narrow."]}, "run_times": {"this_property": ["Our DFT code, r²SCAN single point with Bader charges (28 atoms, 108 k-points, spin-polarised): 30 s on 16 vCPUs (AMD EPYC)."]}}